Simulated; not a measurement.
{"formula": "Na3TaF8", "space_group": "C2/c", "property": "lattice thermal conductivity", "of": {"temperature_K": 600}, "method": {"name": "the phonons' Boltzmann equation with three-phonon, four-phonon and isotope scattering, and wave-like tunnelling between branches, on forces from r²SCAN", "program": "The DFT code, phono3py 4.13 and FourPhonon 1.3, with our own scripts for the force constants", "known_error": "In our tests near 300 K, some in PBEsol, crystals that were too anharmonic for this method or had imaginary modes came out at 0.3 to 4 times the measured value."}, "notes": ["An element's sites are numbered in the order in which the structure lists them.", "Wavevectors q are in the reciprocal axes of the conventional cell.", "The values leave out spin–orbit coupling.", "The remaining notes are on the crystal's structure and ground state.", "The gap of a halide in r²SCAN is typically 25 to 35% too narrow, by our tests."], "caution": "Some of these results are doubtful; see the notes after them.", "structure": {"cell": {"a": 11.506, "b": 5.336, "c": 11.084, "beta": 120.81}, "sites": [["Na", "4c", 0.25, 0.25, 0], ["Na", "8f", 0.1352, 0.2421, 0.6008], ["Ta", "4e", 0, 0.3164, 0.25], ["F", "8f", 0.0575, 0.4614, 0.9174], ["F", "8f", 0.062, 0.1276, 0.1387], ["F", "8f", 0.1563, 0.1102, 0.3909], ["F", "8f", 0.1676, 0.487, 0.7858]], "relaxed_in": "r²SCAN", "starting_structure": "a measured one from the Crystallography Open Database"}, "values": {"conductivity_W_per_m_K": null}, "ground_state": {"method": "r²SCAN", "program": "dft", "energy_above_hull_meV_per_atom": 0, "magnetic_order": "none"}, "notes_on_the_results": {"notes": ["The conductivity isn't settled, since at 600 K the calculated widths of its phonons are on average 24.1% of their frequencies, counting none as over 100%, and we trust this perturbation theory only up to 8%. Without four-phonon scattering, whose calculated rates are unsure once they are so high, the mean width would be 14.7%. The fitted force constants give no imaginary phonon.", "The solution itself came to 0.76 W/(m K), as a mean over directions. That and the figures below may be far off, and count as no values. In our tests, crystals that were too anharmonic mostly came out at 0.4 to 0.9 times their measured conductivities, but CuI at 4 times. The force constants were fitted to the forces in 70 randomly displaced supercells, with Born charges found by perturbation theory with r²SCAN.", "By direction, the solution came to 0.79 W/(m K) along a, 0.68 along b and 0.78 along c, and its principal values are 0.68, 0.77 and 0.84. The lowest lies along b.", "The heat capacity is 3.25 MJ/(m³ K). In displacements as large as classical thermal motion's, the cubic forces are 24% of the harmonic ones. The strongest bonds set that figure, which says little of a loosely held atom. Over all the modes, most of which carry little heat, the phonons' widths are on average 24.1% of their frequencies, and would be 14.7% without four-phonon scattering. Four-phonon collisions make 37% of the scattering of those that carry the heat.", "Half of the heat is carried by phonons below 52 cm⁻¹, and nine tenths below 482, in a spectrum that reaches 612 and whose widest gap runs from 574 to 605. Half is carried by free paths of over 0.57 nm, in modes that hold 1.5% of the heat capacity. Half is carried by phonons that are faster than 1.8 km/s, and half by those that live longer than 0.38 ps. These medians follow whichever modes still carry the heat, so more scattering can raise them.", "By frequency, in steps of 100 cm⁻¹ from zero, the shares of the heat are 69, 5, 5, 8, 5 and 8%. By branch, counted from the lowest at each wavevector, the first 6 carry 22, 20, 7, 8, 3 and 3%, and the other 66 together 37%.", "These are the 8 modes with the largest shares of the heat on this mesh of 162 wavevectors, each with its number of equivalent wavevectors, its frequency, speed and lifetime, and their joint share: branch 2 at q = (0, 1/9, 0), ×2, 19 cm⁻¹, 2.5 km/s, 3.9 ps, 3.5%; branch 1 at q = (1/3, 0, −1/3), ×2, 26 cm⁻¹, 2.2 km/s, 2.9 ps, 3.4%; branch 1 at q = (1/3, 1/9, −1/3), ×4, 25 cm⁻¹, 1.9 km/s, 2.1 ps, 3.0%; branch 1 at q = (0, 1/9, 0), ×2, 16 cm⁻¹, 2.2 km/s, 4.6 ps, 2.9%; branch 1 at q = (1/3, 0, 0), ×2, 24 cm⁻¹, 2.1 km/s, 2.4 ps, 2.6%; branch 1 at q = (0, 0, 1/3), ×2, 25 cm⁻¹, 2.0 km/s, 2.2 ps, 2.4%; branch 2 at q = (1/3, 1/9, 0), ×4, 30 cm⁻¹, 2.3 km/s, 1.1 ps, 2.3%; branch 1 at q = (1/3, 1/9, 0), ×4, 28 cm⁻¹, 1.9 km/s, 1.4 ps, 2.0%. The modes nearest Γ also stand for the longer waves that the mesh misses, so their shares, and those of the lowest frequencies, depend on the mesh. The four-phonon rates are sampled at random, so the lifetime and share of a mode that is scattered mostly that way can be far off.", "It would be 14% higher without four-phonon scattering, the same with one isotope of each element, and the same by relaxation times, which treat every collision as resisting the flow. Tunnelling between modes gives 81% of it, or 0.61 W/(m K), which is left out of the shares of the heat above. Our own correction for the longest sound waves, which phono3py's mesh samples poorly, gives 3% of the conductivity. In grains of 100 nm, whose walls scatter every phonon, it is 0.76 W/(m K), or 100% as much. That includes 0.61 W/(m K) of tunnelling, which was calculated again with the walls' scattering added to the modes' widths. Of the heat in those grains, tunnelling aside, half is carried below 53 cm⁻¹ and nine tenths below 485, and the lowest three branches carry 48%. With tunnelling, the conductivity within such a grain is 0.79 W/(m K) along a, 0.67 along b and 0.77 along c. Tunnelling isn't calculated again for the mean values without four-phonon scattering and with one isotope of each element, but is held at 0.61 W/(m K).", "By the fitted force constants, the lowest optical mode at Γ is 28 cm⁻¹, with 67% of its kinetic energy on F (24% on F2 and 20% on F3) and 33% on Na (27% on Na1); and the lowest mode of the waves that double the cell, at q = (0, 0, 1/2), is 35 cm⁻¹, moving the atoms mostly along a, with 46% of its kinetic energy on Ta and 46% on F (17% on F2 and 15% on F3). Under 40 cm⁻¹ the fit can be off by tens of cm⁻¹, and can hide a weak instability. A mode can be low because its atoms are heavy, so these shares needn't show which atom is held most loosely.", "At 600 K its phonons are strongly damped. Heat then also shifts their frequencies, which is left out, and can change the value by a third or more.", "A separate calculation of its harmonic spectrum, by frozen waves, found no imaginary mode at its own wavevectors.", "The remaining notes are on the crystal's structure and ground state.", "Learned potentials relaxed some other structures of this formula and put them higher, and DFT didn't calculate them, so one may still be lower."]}, "run_times": {"this_property": ["Drawing of randomly displaced supercells: 2 s on 4 vCPUs (AMD EPYC).", "r²SCAN single point, 68 runs: from 7 s (72 atoms, 6 k-points) to 25 s (120 atoms, 6 k-points) on 16 vCPUs (AMD EPYC), summing to 15 min.", "r²SCAN single point, 6 runs: from 13 s (72 atoms, 2 k-points) to 21 s (72 atoms, 4 k-points) on 4 vCPUs (AMD EPYC), summing to 1.7 min.", "r²SCAN DFPT permittivity and Born charges with their ground state (24 atoms, 50 k-points, further k-points of its own for the field's response): 16 s on 16 vCPUs (AMD EPYC).", "phono3py and FourPhonon, phonon Boltzmann transport with three-phonon scattering and randomly sampled four-phonon processes, after a fit of force constants to given forces (24 atoms, 162 three-phonon q-points): 8.1 min on 16 vCPUs (Intel Xeon).", "Together these used 6.5 vCPU-hours."]}}